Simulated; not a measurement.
{"formula": "Nb9W", "space_group": "P2_1/m", "property": "relaxed structure and formation energy", "method": {"name": "r²SCAN", "program": "dft", "known_error": "On alloys and other crystals with few anions or none in our tests, it missed measured formation enthalpies by 0.05 eV per atom and volumes by 1.5% on average. Its competing phases and elements may have used any of our builds. Put on one zero, their energies agreed within 0.13 meV per atom in nine of ten, but about one magnetic run in fifty ended in another state."}, "notes": ["A learned potential took the relaxation's first steps, and DFT finished it. No distortion of lower symmetry was looked for, except any that an order of spins or orbitals brings, so the crystal may be unstable against one.", "The values with spin–orbit coupling rest on a further run, with no atom moved. All the others leave it out.", "The hull is built from a list of measured and predicted phases of these elements, in the same method. Most of those were relaxed by a learned potential and then loosely by DFT, which in a few left the potential's cell as it was.", "In our tests the cohesive energies of 22 transition metals missed by 0.4 eV per atom on average, and a compound carries its elements' errors in proportion.", "The states at the Fermi level are averaged over about 0.1 eV.", "A label such as Nb1 counts that element's sites, in the structure's order.", "The formation energy is relative to bcc Nb and bcc W.", "Our list of phases has no other structure of this formula, so none was compared."], "structure": {"cell": {"a": 8.03, "b": 4.639, "c": 9.898, "beta": 105.51}, "sites": [["Nb", "2e", 0.0483, 0.25, 0.3942], ["Nb", "2e", 0.1497, 0.25, 0.6997], ["Nb", "2e", 0.2438, 0.25, 0.0002], ["Nb", "2e", 0.3509, 0.25, 0.3003], ["Nb", "2e", 0.4496, 0.25, 0.6012], ["Nb", "2e", 0.5493, 0.25, 0.8995], ["Nb", "2e", 0.6539, 0.25, 0.1966], ["Nb", "2e", 0.7505, 0.25, 0.5013], ["Nb", "2e", 0.8551, 0.25, 0.8061], ["W", "2e", 0.95, 0.25, 0.0988]], "relaxed_in": "r²SCAN", "before_relaxation": {"source": "a guess, made by putting other elements into another crystal's structure, and relaxing or resizing it with learned potentials", "space_group": "P2_1/m", "cell": {"a": 8.112, "b": 4.659, "c": 9.892, "beta": 105.62}, "sites": [["Nb", "2e", 0.0487, 0.25, 0.3948], ["Nb", "2e", 0.1487, 0.25, 0.7034], ["Nb", "2e", 0.242, 0.25, 0.0003], ["Nb", "2e", 0.3481, 0.25, 0.2994], ["Nb", "2e", 0.4504, 0.25, 0.6019], ["Nb", "2e", 0.5518, 0.25, 0.9007], ["Nb", "2e", 0.654, 0.25, 0.1954], ["Nb", "2e", 0.7505, 0.25, 0.4994], ["Nb", "2e", 0.856, 0.25, 0.8061], ["W", "2e", 0.9509, 0.25, 0.0975]]}}, "values": {"formation_energy_eV_per_atom": -0.005, "energy_above_hull_meV_per_atom": 7, "cohesive_energy_eV_per_atom": 6.59, "band_gap_eV": 0.0, "states_at_fermi_level_per_eV_per_atom": 1.26, "unenhanced_sommerfeld_coefficient_mJ_per_K2_per_mol_of_atoms": 2.96, "density_g_per_cm3": 9.53, "volume_Å3_per_atom": 17.76, "magnetic_order": "none", "formation_energy_with_spin_orbit_eV_per_atom": -0.001, "band_gap_with_spin_orbit_eV": 0.0, "states_at_fermi_level_with_spin_orbit_per_eV_per_atom": 1.26, "dimensions_of_bonding": 3, "is_polar": false, "nearest_neighbours_Å": {"Nb–W": 2.78, "Nb–Nb": 2.82}, "neighbours": {"Nb1 and Nb7": "1 W at 2.80 to 2.82 Å and 13 Nb at 2.82 to 3.35 Å", "Nb2": "12 Nb (8 at 2.83 to 2.91 and 4 at 3.28 to 3.29 Å) and 2 W at 3.29 Å", "Nb3 and Nb9": "3 W at 2.78 to 2.82 Å and 11 Nb at 2.84 to 3.35 Å", "Nb4 and Nb6": "13 Nb (8 at 2.82 to 2.88 and 5 at 3.28 to 3.29 Å) and 1 W at 3.29 to 3.30 Å", "Nb5 and Nb8": "14 Nb (8 at 2.83 to 2.91 and 6 at 3.28 to 3.34 Å)", "W": "12 Nb (8 at 2.78 to 2.82 and 4 at 3.29 to 3.30 Å) and 2 W at 3.27 Å"}, "lowest_mixture_of_other_formulas": [{"formula": "Nb", "share_of_atoms": 0.8}, {"formula": "NbW", "space_group": "Fd-3m", "share_of_atoms": 0.2, "formation_energy_eV_per_atom": -0.058, "structure_is_from": "OQMD"}], "energy_above_that_mixture_meV_per_atom": 7}, "notes_on_the_results": {"notes": ["The relaxed crystal is itself among the listed phases, one built by analogy with a form of Ta₆Nb₃W.", "No lower state came from starting with parallel or opposed spins."]}, "run_times": {"relaxation_and_ground_state": ["The learned potential PET-MAD, first guess at the structure, which DFT may not use (20 atoms): 10 s on 4 vCPUs (AMD EPYC).", "r²SCAN single point (20 atoms, 32 k-points, spin-polarised): 34 s on 4 vCPUs (AMD EPYC).", "r²SCAN single point, 22 runs (20 atoms): from 9 s (96 k-points, light settings) to 33 s (96 k-points, spin-polarised, light settings) on 16 vCPUs, summing to 7.6 min.", "r²SCAN relaxation, 2 runs (20 atoms): 27 s (120 k-points, 7 steps) and 48 s (240 k-points, 6 steps) on 16 vCPUs (AMD EPYC).", "r²SCAN single point with band energies (20 atoms, 120 k-points, bands at 193 k-points): 38 s on 16 vCPUs (AMD EPYC).", "r²SCAN single point with density of states (20 atoms, 48 k-points, 384-point k-mesh for the density of states): 18 s on 16 vCPUs (AMD EPYC).", "r²SCAN+SOC single point with density of states (20 atoms, 48 k-points, 384-point k-mesh for the density of states): 81 s on 16 vCPUs (AMD EPYC).", "Together these used 3.0 vCPU-hours."]}}